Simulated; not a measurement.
{"material": "amorphous SiO₂/largely crystalline HfO₂ with an oxide layer of 50% Ac and 50% Tl, at 3.6×10¹⁴ cations/cm²", "family": "thinner and thicker dipole layers between amorphous silica and largely crystalline hafnia", "design": {"dopant": "Ac", "codopant": "Tl", "share": 50, "cations": 4}, "added_cations_1e14_per_cm2": {"Ac": 1.81, "Tl": 1.81}, "method": "Learned potentials made this structure. NEP89 quenched the two films, and PET-MAD relaxed them, and then, with every mass set to 25 u, melted the middle of the stack at 5000 K, held it at 3200 K for 4.5 ps, cooled it to 1400 K in 9 ps and then to 100 K, and relaxed it. r²SCAN at 500 eV (PAW, Γ point, dipole correction) then relaxed it for up to 12 steps, towards 0.12 eV/Å. Atoms tagged 0 stayed where the potentials put them, and those tagged 2 moved as one body. The undoped stacks' and crystalline oxides' values were calculated beforehand in the DFT code, with the same PAW files. A threshold shift is the vacuum step of a blank, which is the same stack with a layer of HfO₂, less this stack's. The blank's layer has as many cations as this one. What HSE06 adds to the blank is taken from a blank with eight. No cell was tested for whether bonds still join the silica to the hafnia.", "check_against_measurements": "At this dose the method failed its check. With La, Al and Y, mean shifts from the blank were 0.165 V off, where predicting no shift gives 0.166, though the three came out in the measured order. From the stack with no layer, which wasn't the check's zero, they were 0.05 V off. The measured values were interpolated or scaled from other doses, and the other elements and quantities are unchecked at this one. No measured shift was compared for Ac. No measured shift was compared for Tl.", "limits": "There is no silicon channel, gate metal or fixed charge, and the layer was put at the interface by hand. The potentials have no explicit long-range electrostatics. PET-MAD's energies favour large dipoles more than r²SCAN's do, so it probably exaggerates differences between layers. The slab's free faces can set its gap. The melt's height is fixed by an assumed volume for each oxide, which the added thickness mostly repeats.", "note": "This is one small glass. Its step scatters from glass to glass by 0.6 to 1.2 V, depending on the layer, so only the mean of many is a prediction. A state's shares are as the DFT code divides it among the atoms, and another division would give other shares.", "zero_of_the_shifts": "The blank only adds HfO₂ to HfO₂, which should shift nothing, yet its vacuum step lies 0.21 ± 0.05 V from that of the stack with no layer, for an unknown cause. So the zero of these shifts is unsure by about that much, and those from the blank were mostly more negative than the measured ones.", "threshold_shift_of_all_cells_V": {"mean": -0.551, "standard_error": 0.073, "cells": 127, "mean_from_the_stack_with_no_layer": -0.332}, "r2SCAN": {"vacuum_step_hafnia_less_silica_eV": -0.532, "slab_gap_eV": 3.792, "highest_filled_state_shares": {"O": 0.96, "Si": 0.0, "Hf": 0.04, "Ac": 0.0, "Tl": 0.0}, "lowest_empty_state_shares": {"O": 0.34, "Si": 0.02, "Hf": 0.03, "Ac": 0.05, "Tl": 0.56}, "threshold_shift_V": -1.784, "largest_force_left_eV_per_angstrom": 0.264, "dopants": {"Ac": {"effective_coordination_number": 5.93, "oxygen_bond_angstrom": 2.579, "share_of_its_oxygens_on_Si": 0.45, "share_of_its_oxygens_on_Hf": 0.82}, "Tl": {"effective_coordination_number": 3.84, "oxygen_bond_angstrom": 2.748, "share_of_its_oxygens_on_Si": 0.9, "share_of_its_oxygens_on_Hf": 0.4}}, "Si_O_Si_bridges": 43, "oxygens_on_one_Si": 11, "O_O_bonds": 0}, "structure_from_the_learned_potentials": {"cell_angstrom": [10.5, 10.5, 28.0], "elements": "O O Si O Si O O O O O Si Si O O O O O O O Si O O Si O O O O O Si O O O O Si O Si O Si O O Si O O O Si O O O Si O Si Si Si Si Si O O O O O O O O O Si Si Si Si O Si O Si Hf O O O Hf Hf O O O O O O Hf Hf O O O O O O O O O O O O O O O Hf Hf O O Hf Hf O O Hf Hf O O O Hf O O Hf Hf Hf O Hf O O O O O Hf O O Hf Hf O Hf O O O O Hf Hf O O Hf Hf Ac O Ac O O Tl Tl O", "tags": "00010011011110000011101100110101000001010110010010111111110011111000000011221221212122212111122122222211211112222122112211212112221121111212111211111111", "positions_angstrom": [[3.497, 2.172, 6.259], [4.709, 10.22, 8.586], [0.591, 2.062, 8.621], [7.354, 2.521, 9.152], [2.102, 1.363, 6.269], [1.678, 7.81, 5.161], [0.9, 1.907, 10.18], [4.061, 3.553, 11.575], [9.574, 1.588, 8.277], [8.575, 0.574, 10.54], [7.278, 4.051, 9.573], [9.713, 4.993, 11.12], [6.414, 4.36, 10.9], [1.025, 2.388, 5.604], [9.637, 4.157, 6.352], [4.038, 8.484, 5.813], [7.383, 0.137, 8.228], [5.687, 0.768, 6.419], [4.756, 8.136, 13.82], [4.998, 4.855, 11.511], [9.997, 6.478, 10.558], [10.448, 8.305, 8.894], [4.76, 1.012, 9.597], [8.828, 4.344, 9.918], [1.365, 6.654, 7.542], [8.922, 6.267, 7.972], [7.859, 7.78, 9.975], [2.459, 7.857, 9.82], [2.509, 8.99, 5.919], [7.042, 9.445, 11.95], [2.26, 10.498, 5.394], [3.565, 1.136, 10.693], [4.19, 7.248, 8.19], [8.236, 1.189, 9.096], [9.948, 6.637, 5.626], [6.011, 10.142, 7.56], [7.526, 5.428, 5.932], [4.042, 7.332, 9.785], [5.747, 3.474, 6.334], [5.249, 8.233, 10.424], [4.978, 2.168, 6.873], [0.631, 4.222, 11.332], [10.025, 2.048, 12.407], [4.911, 2.234, 8.516], [9.001, 5.64, 6.48], [6.654, 7.017, 12.366], [5.216, 6.1, 6.294], [1.629, 1.094, 7.817], [0.781, 2.625, 11.623], [0.963, 3.523, 7.981], [5.756, 6.788, 13.869], [9.257, 7.211, 9.289], [1.812, 9.547, 16.085], [3.656, 2.069, 12.069], [6.716, 8.047, 11.152], [4.209, 5.927, 10.581], [5.194, 5.288, 13.08], [2.086, 2.223, 12.505], [6.573, 4.87, 8.386], [2.074, 9.091, 7.472], [7.459, 1.296, 12.87], [6.01, 0.93, 10.629], [9.824, 6.661, 15.587], [4.506, 1.593, 13.33], [7.282, 0.482, 11.514], [6.244, 4.941, 6.78], [4.938, 7.596, 6.822], [1.471, 7.997, 8.467], [6.199, 8.6, 7.094], [1.042, 6.544, 5.942], [1.518, 5.007, 5.659], [0.704, 3.779, 6.378], [8.029, 6.571, 16.564], [2.441, 8.121, 16.642], [6.245, 6.492, 21.024], [9.745, 3.969, 20.834], [5.58, 1.242, 17.93], [7.995, 5.376, 21.316], [7.99, 9.256, 22.77], [6.85, 2.78, 18.132], [6.245, 3.967, 20.832], [8.423, 8.515, 17.403], [2.744, 6.491, 21.025], [0.21, 9.769, 16.277], [4.494, 5.377, 21.316], [0.993, 0.129, 21.302], [7.998, 6.817, 22.836], [7.874, 10.497, 19.08], [9.744, 1.248, 21.016], [6.887, 4.768, 16.654], [5.867, 9.771, 17.235], [8.864, 4.81, 12.479], [2.573, 0.322, 16.739], [4.492, 9.257, 22.774], [4.494, 6.816, 22.839], [8.103, 0.885, 16.208], [6.242, 9.22, 20.82], [4.493, 4.003, 22.785], [9.745, 6.494, 21.014], [4.492, 1.561, 22.83], [9.745, 9.223, 20.818], [6.245, 7.966, 22.406], [6.369, 4.762, 18.647], [1.747, 6.051, 14.325], [2.744, 9.217, 20.82], [10.063, 3.843, 18.84], [8.174, 2.96, 16.469], [9.799, 3.442, 14.896], [8.222, 5.006, 19.263], [0.993, 5.377, 21.315], [9.745, 7.964, 22.401], [0.995, 4.003, 22.787], [0.994, 1.56, 22.833], [3.929, 2.624, 18.07], [2.744, 7.966, 22.407], [2.743, 1.244, 21.014], [0.729, 0.12, 18.971], [6.809, 8.785, 18.616], [9.744, 2.71, 22.414], [6.244, 2.71, 22.412], [4.328, 0.286, 19.187], [2.471, 1.023, 18.59], [7.993, 4.003, 22.788], [2.132, 4.568, 16.629], [2.742, 3.967, 20.831], [4.451, 5.217, 19.124], [1.39, 2.738, 18.791], [4.492, 0.128, 21.3], [0.989, 6.816, 22.836], [6.244, 1.244, 21.018], [8.586, 3.058, 13.35], [2.717, 4.275, 18.568], [7.994, 1.561, 22.834], [3.09, 7.357, 14.937], [7.103, 3.136, 14.691], [7.05, 7.071, 14.9], [0.996, 5.238, 19.162], [0.993, 9.256, 22.772], [0.485, 5.042, 15.542], [7.994, 0.13, 21.301], [5.228, 1.565, 16.033], [2.165, 9.258, 14.481], [9.452, 0.07, 17.708], [2.744, 2.71, 22.41], [4.693, 3.698, 15.106], [6.622, 6.834, 18.146], [6.098, 10.429, 14.702], [9.476, 4.684, 17.073], [9.529, 2.138, 17.85], [9.738, 8.546, 14.166], [1.667, 9.78, 12.01], [4.69, 6.15, 15.222]]}, "structure_after_r2SCAN": {"cell_angstrom": [10.5, 10.5, 28.0], "elements": "O O Si O Si O O O O O Si Si O O O O O O O Si O O Si O O O O O Si O O O O Si O Si O Si O O Si O O O Si O O O Si O Si Si Si Si Si O O O O O O O O O Si Si Si Si O Si O Si Hf O O O Hf Hf O O O O O O Hf Hf O O O O O O O O O O O O O O O Hf Hf O O Hf Hf O O Hf Hf O O O Hf O O Hf Hf Hf O Hf O O O O O Hf O O Hf Hf O Hf O O O O Hf Hf O O Hf Hf Ac O Ac O O Tl Tl O", "tags": "00010011011110000011101100110101000001010110010010111111110011111000000011221221212122212111122122222211211112222122112211212112221121111212111211111111", "positions_angstrom": [[3.497, 2.172, 6.259], [4.709, 10.22, 8.586], [0.591, 2.062, 8.621], [7.376, 2.533, 9.175], [2.102, 1.363, 6.269], [1.678, 7.81, 5.161], [0.893, 1.948, 10.167], [3.952, 3.456, 11.47], [9.574, 1.588, 8.277], [8.518, 0.518, 10.53], [7.24, 4.058, 9.606], [9.678, 5.064, 11.186], [6.313, 4.318, 10.902], [1.025, 2.388, 5.604], [9.637, 4.157, 6.352], [4.038, 8.484, 5.813], [7.383, 0.137, 8.228], [5.687, 0.768, 6.419], [4.346, 8.102, 13.654], [4.855, 4.784, 11.447], [9.985, 6.528, 10.582], [10.448, 8.305, 8.894], [4.72, 1.005, 9.594], [8.758, 4.413, 10.004], [1.365, 6.654, 7.542], [8.922, 6.267, 7.972], [7.806, 7.725, 9.99], [2.426, 7.846, 9.812], [2.509, 8.99, 5.919], [6.956, 9.402, 11.908], [2.26, 10.498, 5.394], [3.474, 1.057, 10.632], [4.19, 7.248, 8.19], [8.236, 1.189, 9.096], [9.948, 6.637, 5.626], [6.011, 10.142, 7.56], [7.526, 5.428, 5.932], [3.988, 7.308, 9.774], [5.747, 3.474, 6.334], [5.182, 8.21, 10.391], [4.978, 2.168, 6.873], [0.596, 4.278, 11.317], [9.845, 2.117, 12.239], [4.911, 2.234, 8.516], [9.001, 5.64, 6.48], [6.414, 6.989, 12.37], [5.216, 6.1, 6.294], [1.629, 1.094, 7.817], [0.669, 2.68, 11.591], [0.963, 3.523, 7.981], [5.316, 6.742, 13.804], [9.236, 7.219, 9.3], [1.183, 9.501, 15.873], [3.494, 1.993, 11.991], [6.618, 7.99, 11.151], [4.115, 5.861, 10.491], [4.92, 5.244, 13.001], [1.948, 2.219, 12.48], [6.573, 4.87, 8.386], [2.074, 9.091, 7.472], [7.376, 1.234, 12.876], [5.96, 0.943, 10.63], [9.231, 6.595, 15.741], [4.294, 1.513, 13.282], [7.221, 0.445, 11.514], [6.244, 4.941, 6.78], [4.938, 7.596, 6.822], [1.471, 7.997, 8.467], [6.199, 8.6, 7.094], [1.042, 6.544, 5.942], [1.518, 5.007, 5.659], [0.704, 3.779, 6.378], [7.392, 6.333, 16.647], [1.921, 8.124, 16.422], [5.405, 6.477, 20.762], [8.905, 3.954, 20.572], [5.028, 1.187, 17.988], [7.154, 5.362, 21.054], [7.15, 9.241, 22.508], [6.299, 2.739, 18.25], [5.405, 3.952, 20.571], [7.708, 8.366, 17.443], [1.904, 6.476, 20.764], [-0.416, 9.607, 16.154], [3.654, 5.362, 21.054], [0.153, 0.114, 21.04], [7.158, 6.802, 22.574], [6.93, 10.527, 18.82], [8.904, 1.233, 20.754], [5.981, 4.563, 16.518], [5.122, 9.765, 17.021], [8.856, 4.909, 12.558], [1.886, 0.33, 16.488], [3.652, 9.242, 22.512], [3.654, 6.801, 22.578], [7.631, 0.623, 15.966], [5.401, 9.205, 20.559], [3.652, 3.988, 22.524], [8.904, 6.479, 20.752], [3.652, 1.546, 22.569], [8.904, 9.208, 20.557], [5.405, 7.951, 22.145], [5.521, 4.68, 18.472], [1.103, 6.145, 14.147], [1.904, 9.202, 20.558], [9.253, 3.713, 18.581], [7.305, 2.68, 16.366], [9.655, 3.324, 14.75], [7.41, 5.18, 18.928], [0.153, 5.362, 21.053], [8.904, 7.95, 22.14], [0.155, 3.988, 22.525], [0.154, 1.545, 22.571], [3.316, 2.6, 17.91], [1.904, 7.951, 22.145], [1.903, 1.229, 20.753], [0.036, 0.062, 18.779], [5.955, 8.674, 18.398], [8.904, 2.695, 22.152], [5.404, 2.695, 22.151], [3.558, 0.204, 18.964], [1.75, 0.992, 18.34], [7.153, 3.988, 22.527], [1.594, 4.601, 16.407], [1.902, 3.952, 20.569], [3.622, 5.231, 18.92], [0.64, 2.683, 18.447], [3.652, 0.113, 21.039], [0.149, 6.801, 22.575], [5.404, 1.229, 20.756], [8.408, 3.084, 13.304], [1.958, 4.232, 18.345], [7.154, 1.546, 22.573], [2.551, 7.376, 14.713], [6.827, 3.254, 14.474], [6.54, 6.927, 14.912], [0.17, 5.14, 18.88], [0.152, 9.241, 22.511], [-0.058, 5.062, 15.378], [7.154, 0.116, 21.039], [5.258, 1.768, 16.067], [1.541, 9.239, 14.266], [8.768, -0.126, 17.557], [1.904, 2.695, 22.149], [4.169, 3.673, 14.993], [5.698, 6.774, 17.864], [5.716, 10.322, 14.608], [8.602, 4.44, 16.808], [8.775, 1.95, 17.708], [9.167, 8.222, 14.08], [0.822, 9.826, 11.913], [4.093, 6.121, 15.017]]}, "run_times": ["melt and quench of 2 cells with the learned potential PET-MAD, 64 runs (152 atoms): 2,760 to 8,044 s each on 4 vCPUs (AMD EPYC).", "r²SCAN relaxation, 127 runs (152 atoms): 263 to 1,882 s each on 16 vCPUs (AMD EPYC, Intel Xeon).", "HSE06 single point, 4 runs (152 atoms): 665 to 1,235 s each on 16 vCPUs (AMD EPYC, Intel Xeon)."]}